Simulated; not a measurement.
{"formula": "Rb4P21I", "space_group": "Cmcm", "property": "relaxed structure and formation energy", "method": {"name": "r²SCAN+rVV10", "program": "dft"}, "notes": ["A learned potential took the relaxation's first steps, and DFT finished it. No distortion of lower symmetry was looked for, except any that an order of spins or orbitals brings, so the crystal may be unstable against one.", "The values with spin–orbit coupling rest on a further run, with no atom moved. All the others leave it out.", "The hull is built from a list of measured and predicted phases of these elements, in the same method. Most of those were relaxed by a learned potential and then loosely by DFT, which in a few left the potential's cell as it was.", "A label such as Rb1 counts that element's sites, in the structure's order.", "The formation energy is relative to bcc Rb, black P (measured enthalpies usually start from red P or else from white P, which lies higher) and solid I₂.", "Our list of phases has no other structure of this formula, so none was compared.", "The gap in r²SCAN+rVV10 is typically 20 to 30% too narrow, by our tests."], "structure": {"cell": {"a": 22.008, "b": 13.211, "c": 9.796}, "sites": [["Rb", "8e", 0.1204, 0, 0], ["Rb", "8g", 0.0846, 0.3351, 0.25], ["P", "4c", 0, 0.5423, 0.25], ["P", "8f", 0, 0.3512, 0.5858], ["P", "8g", 0.1728, 0.5562, 0.25], ["P", "8g", 0.2202, 0.223, 0.25], ["P", "8g", 0.2301, 0.061, 0.25], ["P", "16h", 0.0743, 0.2427, 0.6345], ["P", "16h", 0.1506, 0.3398, 0.5752], ["P", "16h", 0.2211, 0.2192, 0.5841], ["I", "4c", 0, 0.0906, 0.25]], "relaxed_in": "r²SCAN+rVV10", "before_relaxation": {"source": "a measured one from the Crystallography Open Database", "space_group": "Cmcm", "cell": {"a": 21.868, "b": 13.28, "c": 9.772}, "sites": [["Rb", "8e", 0.12, 0, 0], ["Rb", "8g", 0.0855, 0.3396, 0.25], ["P", "4c", 0, 0.5455, 0.25], ["P", "8f", 0, 0.3501, 0.5861], ["P", "8g", 0.1726, 0.5587, 0.25], ["P", "8g", 0.22, 0.2226, 0.25], ["P", "8g", 0.2297, 0.0618, 0.25], ["P", "16h", 0.0743, 0.2425, 0.6348], ["P", "16h", 0.151, 0.3391, 0.576], ["P", "16h", 0.2216, 0.2195, 0.5848], ["I", "4c", 0, 0.0968, 0.25]]}}, "values": {"formation_energy_eV_per_atom": -0.364, "energy_above_hull_meV_per_atom": 0, "cohesive_energy_eV_per_atom": 3.41, "band_gap_eV": 1.36, "gap_is_direct": false, "least_direct_gap_eV": 1.46, "density_g_per_cm3": 2.61, "volume_Å3_per_atom": 27.38, "magnetic_order": "none", "formation_energy_with_spin_orbit_eV_per_atom": -0.363, "band_gap_with_spin_orbit_eV": 1.36, "least_direct_gap_with_spin_orbit_eV": 1.46, "dimensions_of_bonding": 3, "is_polar": false, "nearest_neighbours_Å": {"P–P": 2.14, "Rb–P": 3.31, "Rb–I": 3.73}, "neighbours": {"Rb1": "6 P (2 at 3.53, 2 at 3.61 and 2 at 3.74 Å) and 2 I at 3.80 Å [2 more P at 4.42 Å]", "Rb2": "7 P at 3.31 to 3.79 Å, 1 Rb at 3.72 Å and 1 I at 3.73 Å [2 more P at 3.97 Å]", "P1 and P5": "2 P at 2.14 to 2.15 Å (98° apart) and 2 Rb at 3.31 to 3.53 Å", "P2": "3 P (1 at 2.14 and 2 at 2.23 Å) and 2 Rb at 3.79 Å", "P3 and P4": "3 P at 2.14 to 2.25 Å and 1 Rb at 3.33 to 3.51 Å", "P6, P7 and P8": "3 P at 2.19 to 2.26 Å and 1 Rb at 3.50 to 3.74 Å", "I": "6 Rb (2 at 3.73 and 4 at 3.80 Å)"}, "lowest_mixture_of_other_formulas": [{"formula": "RbP7", "space_group": "Pbcm", "share_of_atoms": 0.923, "formation_energy_eV_per_atom": -0.235, "structure_is_by_analogy": true}, {"formula": "RbI", "space_group": "Fm-3m", "share_of_atoms": 0.077, "formation_energy_eV_per_atom": -1.71, "structure_is_from": "the Materials Project"}], "energy_above_that_mixture_meV_per_atom": -15}, "measured": ["Measured at an unlisted temperature: a = 21.868 Å, b = 13.280 Å and c = 9.772 Å (Hönle et al., Zeitschrift für anorganische und allgemeine Chemie 630, 1858, 2004; COD 1535474). The relaxed volume is 0.4% larger. In the measured cell, the relaxed fractional coordinates put every atom within 0.09 Å of its measured place.", "Measured: volume 27.29 Å³/atom (diffraction)."], "notes_on_the_results": {"notes": ["The relaxed crystal is itself among the listed phases, one from the Materials Project, and the Materials Project or the COD lists a sample in its space group.", "No moments survive from a start with parallel spins.", "The band gap is indirect, from the zone-boundary point k = (0.5, 0.5, 0) to the zone-boundary point k = (1, 0, 0). At their nearest, the two edges' k-points lie 0.28 Å⁻¹ apart. The least direct gap lies at the zone-boundary point k = (1, 0, 0). Here k is in the reciprocal axes of the conventional cell."], "on_the_method": {"known_error": "On compounds with a large volume per atom in our tests, it missed measured formation enthalpies by 0.06 eV per atom and volumes by 1.7% on average. Its competing phases and elements may have used any of our builds. Put on one zero, their energies agreed within 0.13 meV per atom in nine of ten, but about one magnetic run in fifty ended in another state."}}, "run_times": {"relaxation_and_ground_state": ["The learned potential PET-MAD, first guess at the structure, which DFT may not use (52 atoms): 11 s on 4 vCPUs (AMD EPYC).", "r²SCAN+rVV10 single point, 3 runs (52 atoms): from 8 s (6 k-points) to 22 s (8 k-points, spin-polarised) on 16 vCPUs (AMD EPYC), summing to 48 s.", "r²SCAN+rVV10 relaxation (52 atoms, 8 k-points, 8 steps): 23 s on 16 vCPUs (AMD EPYC).", "r²SCAN+rVV10 single point with band energies, 2 runs (52 atoms, 9 k-points): 25 s (bands at 21 k-points) and 35 s (bands at 32 k-points) on 16 vCPUs (AMD EPYC).", "r²SCAN+rVV10+SOC single point with band energies (52 atoms, 6 k-points, bands at 10 k-points): 52 s on 16 vCPUs (AMD EPYC).", "Together these used 50 vCPU-minutes."]}}